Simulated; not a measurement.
{"formula": "NaSr3PtO6", "space_group": "R-3c", "property": "band gap", "method": {"name": "HSE06, without phonons or spin–orbit coupling", "program": "The DFT code, with its own PAW data", "known_error": "In our one test on a magnet of a 4d or 5d metal HSE06's gap was about 2 eV wider than the measured one, and in 44 magnetic insulators of 3d metals it missed by 0.7 eV on average."}, "notes": ["HSE06 with spin–orbit coupling isn't set up here for magnets.", "Spin–orbit coupling, which is left out, may change this gap.", "The remaining notes are on the crystal's structure and ground state.", "Without a U, r²SCAN can turn an insulating oxide or halide with moments into a metal.", "The magnetic orders were compared without spin–orbit coupling, which is strong on Pt, and can change which is lowest.", "r²SCAN can give a metal moments that are too large, or that the real one lacks, and can choose the wrong order."], "caution": "Some of these results are doubtful; see the notes after them.", "structure": {"cell": {"a": 9.624, "c": 11.558}, "sites": [["Na", "6a", 0, 0, 0.25], ["Sr", "18e", 0.3591, 0, 0.25], ["Pt", "6b", 0, 0, 0], ["O", "36f", 0.0233, 0.18, 0.3992]], "relaxed_in": "r²SCAN", "starting_structure": "a calculated one from the Open Quantum Materials Database"}, "values": {"band_gap_eV": 0.64, "gap_type": null, "least_direct_gap_eV": null, "band_gap_with_spin_orbit_eV": null, "sizes_of_the_largest_moments_within_atomic_spheres_μB": {"Pt": 0.43, "O": 0.12}}, "ground_state": {"method": "r²SCAN", "program": "dft", "energy_above_hull_meV_per_atom": 0, "band_gap_eV": 0.0, "band_gap_with_spin_orbit_eV": 0.0, "magnetic_order": "ferromagnetic"}, "notes_on_the_results": {"notes": ["By itself the majority spin has a gap of 4.21 eV, and the minority spin one of 0.64.", "The band edges were sought over the whole zone, but the least direct gap wasn't.", "HSE06's state is the lowest that the DFT code found in a search among other orbitals, spin states and valences, in the ground state's cell and magnetic order.", "It lies 13 meV per atom below the state that HSE06 reaches without a search, which has no gap.", "Its electrons have less symmetry than the structure, which wasn't relaxed in that state.", "A distortion would probably widen the gap.", "The search can miss a lower state, and doesn't try orders of the charges or orbitals that need a larger cell.", "The gap is from a k-mesh of 54 points, and changes by under 1% on one of 128.", "HSE06 can hold up moments and open a false gap in a compound of a 4d or 5d metal that is really a metal, as many ruthenates and molybdates are.", "The structure was relaxed as a metal's, since r²SCAN leaves it no gap.", "The remaining notes are on the crystal's structure and ground state.", "The Pt ions lie on a symmetry axis and, by a rough count from the net moment, may have their d level partly filled. Uniform strains that split it led to no clearly lower state, but no run started from a Jahn–Teller distortion that alternates from ion to ion. So r²SCAN could have missed a gap that needs such a distortion, or an order of the orbitals or charges.", "The ground state's Fermi level lies about 0.3 eV below a gap of about 2.8 eV, with 2 holes between them for every 22 atoms."]}, "run_times": {"this_property": ["HSE06 single point (22 atoms, 54 k-points, spin-polarised): 2.6 min on 16 vCPUs (Intel Xeon).", "HSE06 search for a lower state of the electrons (22 atoms, 54 k-points, spin-polarised): 55 min on 16 vCPUs (Intel Xeon).", "HSE06 single point with a search for the band edges (22 atoms, 54 k-points, spin-polarised): 1.7 min on 16 vCPUs (Intel Xeon).", "HSE06 single point with a search for the band edges, on a denser k-mesh (22 atoms, 128 k-points, spin-polarised): 3.2 min on 16 vCPUs (Intel Xeon).", "Together these used 17 vCPU-hours."]}}